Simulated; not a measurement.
{"formula": "C10H8N4O2", "space_group": "P2_1/c", "property": "refractive index and optical absorption", "method": {"name": "r²SCAN+rVV10 by independent particles, moved to HSE06's gap, without excitons, local fields, phonons or spin–orbit coupling", "program": "dft", "known_error": "In our tests on three crystals of molecules or rare-gas atoms the refractive index was 6 to 9% too high, partly because their relaxed cells are denser than the measured ones."}, "notes": ["Local fields, which are strong in a molecule or a molecular ion, would lower the index most along its bonds, and can halve the birefringence, though they hardly changed a carbonate's.", "The onsets rest on HSE06's gap, which is too narrow in such crystals, and leave out excitons, which lower a real edge and so take back much of that error, or reverse it. In our two tests, that gap lay 0.3 and 0.4 eV above the measured edge of absorption.", "Coordinates of k are in the reciprocal axes of the conventional cell."], "caution": "The crystal's structure or ground state is in some doubt; see the notes after the results.", "structure": {"cell": {"a": 4.758, "b": 16.393, "c": 6.384, "beta": 107.5}, "sites": [["C", "4e", 0.0231, 0.0832, 0.4509], ["C", "4e", 0.1285, 0.5567, 0.889], ["C", "4e", 0.1463, 0.0275, 0.3455], ["C", "4e", 0.1756, 0.1963, 0.2812], ["C", "4e", 0.3817, 0.6019, 0.6569], ["H", "4e", 0.081, 0.1721, 0.1161], ["H", "4e", 0.1404, 0.2384, 0.783], ["H", "4e", 0.2568, 0.0462, 0.2272], ["H", "4e", 0.4095, 0.1813, 0.3415], ["O", "4e", 0.0248, 0.1628, 0.4262], ["N", "4e", 0.2391, 0.6158, 0.799], ["N", "4e", 0.486, 0.0993, 0.9704]], "relaxed_in": "r²SCAN+rVV10", "starting_structure": "a measured one from the Crystallography Open Database"}, "values": {"refractive_index_at_long_wavelengths": 2.04, "electronic_permittivity": 4.18, "refractive_index_at_589_nm": 2.49, "refractive_index_at_589_nm_by_polarisation": {"at 51° from a": 1.52, "along b": 2.65, "at 34° from c": 3.06}, "birefringence_at_long_wavelengths": 0.9, "birefringence_at_589_nm": 1.541, "abbe_number": null, "onset_of_direct_absorption_at_1_per_μm_eV": 2.32, "onset_above_band_gap_eV": 0.03, "onset_of_direct_absorption_at_10_per_μm_eV": 2.38, "direct_absorption_at_589_nm_per_μm": 0, "efficiency_of_an_ideal_solar_cell_0.5_μm_thick_by_direct_absorption_percent": 15.3}, "ground_state": {"method": "r²SCAN+rVV10", "program": "dft", "energy_above_hull_meV_per_atom": 374, "magnetic_order": "none"}, "notes_on_the_results": {"notes": ["Every transition is moved up by 0.69 eV, which makes the least direct gap 2.32 eV, as in HSE06. The band gap in HSE06 is 2.29 eV, and without phonons nothing is absorbed between the two.", "The transition across r²SCAN+rVV10's least direct gap, at a point near k = (0.39, 0, −0.64), is weak: its Kane energy 2|p|²/m is 0.11 eV, as a mean over polarisations. Several states lie at each end, and the Kane energy is summed over those at one end. The first transition at that point whose mean Kane energy is 1 eV or more lies 0.58 eV higher. But absorption is strong just above that gap, so the transition across the least direct gap doesn't describe the edge.", "Some polarisation reaches 1 per μm at 2.32 eV, and at 2.51 eV all of them do, a spread of 0.19 eV. The first polarisation lies at 30° from a and the last at 54° from a, 84° apart.", "Up to 9 eV, the mean ε₂, smoothed by 0.1 eV, has 7 peaks, of which the lowest in energy and the most prominent are 15 at 2.9 eV, 2.5 at 4.4 eV, 2.1 at 6.2 eV and 4.6 at 8.0 eV.", "The mean index rises by 0.3007 from 656 to 486 nm, for an Abbe number of 5.0, which doesn't count, since the crystal absorbs at or near those wavelengths.", "Sunlight (AM1.5G) offers 9.1 mA/cm² above the band gap of 2.29 eV, of which a film 500 nm thick on a mirror, with no reflection at its front, absorbs 8.3. With only the radiative loss of a perfect absorber with that gap, a film's efficiency would be 15.3%.", "The remaining notes are on the crystal's structure and ground state.", "Its volume ends 6% smaller than in the measured structure from which it began. The calculation leaves out thermal and zero-point expansion.", "In our tests on crystals of molecules, so narrow a gap in r²SCAN+rVV10 was typically 25 to 40% narrower than HSE06's, which may itself be too narrow."]}, "run_times": {"this_property": ["HSE06 single point with band energies (48 atoms, 20 k-points, bands at 8 k-points): 46 s on 16 vCPUs (Intel Xeon).", "r²SCAN+rVV10 single point with independent-particle optics (48 atoms, 48 k-points, 196 bands, k·p interpolation between the k-points): 68 s on 16 vCPUs (Intel Xeon).", "r²SCAN+rVV10 single point with independent-particle optics (48 atoms, 48 k-points, 1 k-point for the optics, 63 empty bands): 31 s on 16 vCPUs (Intel Xeon).", "Together these used 39 vCPU-minutes."]}}